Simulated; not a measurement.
{"formula": "KVSe2", "space_group": "R-3m", "property": "relaxed structure and formation energy", "method": {"name": "r²SCAN", "program": "dft", "known_error": "On compounds other than oxides and halides in our tests, it missed measured formation enthalpies by 0.06 eV per atom and volumes by 1.6% on average. Its competing phases and elements may have used any of our builds. Put on one zero, their energies agreed within 0.13 meV per atom in nine of ten, but about one magnetic run in fifty ended in another state."}, "notes": ["A learned potential took the relaxation's first steps, and DFT finished it. No distortion of lower symmetry was looked for, except any that an order of spins or orbitals brings, so the crystal may be unstable against one.", "The hull is built from a list of measured and predicted phases of these elements, in the same method. Most of those were relaxed by a learned potential and then loosely by DFT, which in a few left the potential's cell as it was.", "In our tests the cohesive energies of 22 transition metals missed by 0.4 eV per atom on average, and a compound carries its elements' errors in proportion.", "The formation energy is relative to bcc K, bcc V and trigonal Se.", "r²SCAN can choose the wrong magnetic order, or give one to a crystal that really has none."], "caution": "Some of these results are doubtful; see the notes after them.", "structure": {"cell": {"a": 3.865, "c": 22.21}, "sites": [["K", "3a", 0, 0, 0], ["V", "3b", 0, 0, 0.5], ["Se", "6c", 0, 0, 0.2283]], "relaxed_in": "r²SCAN", "before_relaxation": {"source": "a calculated one from the Alexandria database", "space_group": "R-3m", "cell": {"a": 3.859, "c": 22.388}, "sites": [["K", "3a", 0, 0, 0], ["V", "3b", 0, 0, 0.5], ["Se", "6c", 0, 0, 0.2276]]}}, "values": {"formation_energy_eV_per_atom": -1.167, "energy_above_hull_meV_per_atom": 32, "cohesive_energy_eV_per_atom": 3.81, "band_gap_eV": 0.25, "gap_is_direct": false, "least_direct_gap_eV": 0.47, "density_g_per_cm3": 4.3, "volume_Å3_per_atom": 23.95, "magnetic_order": "ferromagnetic", "kind_of_order_is_decided_in_this_method": false, "net_moment_μB_per_formula_unit": 2.0, "dimensions_of_bonding": 3, "is_polar": false, "nearest_neighbours_Å": {"V–Se": 2.62, "K–Se": 3.23}, "neighbours": {"K": "6 Se at 3.23 Å", "V": "6 Se at 2.62 Å [VSe₆ octahedron, angles 85 to 95°]", "Se": "3 V at 2.62 Å and 3 K at 3.23 Å"}, "shortest_distances_of_other_pairs_Å": {"K–K": 3.87, "V–V": 3.87}, "lowest_mixture_of_other_formulas": [{"formula": "K3VSe4", "space_group": "Pnma", "share_of_atoms": 0.667, "formation_energy_eV_per_atom": -1.268, "structure_is_from": "Alexandria"}, {"formula": "VSe", "space_group": "P6_3/mmc", "share_of_atoms": 0.333, "formation_energy_eV_per_atom": -1.059, "structure_is_from": "the Materials Project"}], "energy_above_that_mixture_meV_per_atom": 32}, "notes_on_the_results": {"notes": ["Through its 6 Se, V shares edges with 6 V. That count leaves out K.", "Learned potentials relaxed some other structures of this formula and put them higher, and DFT didn't calculate them, so one may still be lower. The nearest are in space groups Fddd and P6_3/mmc, and are estimated to lie about 25 and 140 meV per atom higher.", "The relaxed crystal is itself among the listed phases, one built by analogy with a form of NaVSe₂.", "The magnetic order is undecided, since the lowest states are too close to rank with confidence.", "The gap depends on the order: in r²SCAN and on the same k-points, another state, with opposed spins and no net moment, has a gap that is 0.05 eV wider.", "The band gap is indirect, from a point near k = (0.16, 0.16, 0) to a point near k = (0.33, 0.33, 0). Both edges of the gap belong to the majority spin. The least direct gap within one spin lies at a point near k = (0.3, 0.3, 0). Here k is in the reciprocal axes of the conventional cell.", "Calculated moments can open a gap as narrow as this crystal's in one that is really a metal, as r²SCAN's do in TaSe₂, though a real gap may also be wider."]}, "run_times": {"relaxation_and_ground_state": ["The learned potential PET-OMat, first guess at the structure, which DFT may not use (4 atoms): 9 s on 4 vCPUs (AMD EPYC).", "r²SCAN single point, 9 runs: from 7 s (4 atoms, 100 k-points, spin-polarised) to 36 s (8 atoms, 200 k-points, spin-polarised) on 4 vCPUs (Intel Xeon), summing to 2.6 min.", "r²SCAN single point, 2 runs (spin-polarised): 19 s (8 atoms, 200 k-points) and 22 s (16 atoms, 64 k-points, light settings) on 16 vCPUs (Intel Xeon).", "r²SCAN relaxation (4 atoms, 242 k-points, spin-polarised, 5 steps): 17 s on 4 vCPUs (Intel Xeon).", "r²SCAN relaxation (8 atoms, 135 k-points, spin-polarised, 8 steps): 23 s on 16 vCPUs (Intel Xeon).", "r²SCAN single point with band energies, 3 runs (4 atoms, 400 k-points, spin-polarised): from 15 s (bands at 24 k-points) to 23 s (bands at 31 k-points) on 4 vCPUs (Intel Xeon), summing to 59 s.", "Together these used 33 vCPU-minutes."]}}